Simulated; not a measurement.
{"formula": "LaNi5", "space_group": "P6/mmm", "property": "formation and cohesive energy", "units": {"formation energy": "eV per atom", "cohesive energy": "eV per atom"}, "notes": ["The measured volume is a single paper's, mostly at room temperature, and other papers' can differ from it by 1 or 2%.", "These energies are for 0 K, without zero-point motion, and without spin–orbit coupling unless their method names it.", "The starting structure is a measured one from the Crystallography Open Database, with 6 atoms in the primitive cell.", "Each ground state has the lowest of a few collinear magnetic orders, which needn't be the real crystal's.", "A method without structure_from relaxed the crystal itself. Its time sums all of its runs on this crystal, with any search of magnetic orders. A method with structure_from starts from that ground state, whose runs its time leaves out, and so does one with relaxed_again_from, which then relaxes the crystal by its own method. Runs on elements and free atoms, which many crystals share, are mostly left out too. Machines differ, so like runs' times can differ severalfold. K-points are counted before symmetry."], "notes_on_several_methods": [{"methods": ["B3LYP", "HSE06", "HSE06+D3", "HSEsol", "r²SCAN0", "r²SCANh"], "note": "Elemental Ni's magnetic order and energy are in doubt, since its d orbitals have several states. In our tests in HSE06, a ferromagnet of lower symmetry lay 0.05 eV per atom below the cubic one that was compared."}], "calculated": {"the local density approximation": [{"method": "LDA", "program": "our DFT code", "notes": ["Its PAW files were made for PBE, and in tests two programs' LDA formation energies typically differed by 0.01 eV per atom, and by 0.02 in oxides."], "values": {"formation energy": -0.274}, "volume_above_measured_percent": -8.7, "magnetic_order": "ferromagnetic, too faint to trust", "vCPU_hours": 0.32, "longest_run": "Our DFT code, LDA single point (12 atoms, 288 k-points, spin-polarised, light settings): 55 s on 4 vCPUs (Intel Xeon)"}], "GGAs": [{"method": "AM05", "program": "VASP 6.6.1", "values": {"formation energy": -0.257}, "volume_above_measured_percent": -5.7, "magnetic_order": "ferromagnetic, undecided"}, {"method": "BLYP", "program": "our DFT code", "values": {"formation energy": -0.341}, "volume_above_measured_percent": 4.9, "magnetic_order": "ferromagnetic", "vCPU_hours": 0.5, "longest_run": "Our DFT code, BLYP single point (6 atoms, 441 k-points, spin-polarised, light settings): 1.8 min on 4 vCPUs (Intel Xeon)"}, {"method": "PBE", "program": "our DFT code", "values": {"formation energy": -0.278}, "volume_above_measured_percent": -0.5, "magnetic_order": "ferromagnetic", "vCPU_hours": 0.37, "longest_run": "Our DFT code, PBE single point (6 atoms, 441 k-points, spin-polarised, light settings): 78 s on 4 vCPUs (AMD EPYC)"}, {"method": "PBEsol", "program": "our DFT code", "values": {"formation energy": -0.264}, "volume_above_measured_percent": -5.4, "magnetic_order": "ferromagnetic, undecided", "vCPU_hours": 0.58, "longest_run": "Our DFT code, PBEsol single point (6 atoms, 441 k-points, spin-polarised, light settings): 61 s on 4 vCPUs (Intel Xeon)"}, {"method": "revPBE", "program": "our DFT code", "values": {"formation energy": -0.277}, "volume_above_measured_percent": 1.7, "magnetic_order": "ferromagnetic", "vCPU_hours": 0.43, "longest_run": "Our DFT code, revPBE single point (6 atoms, 441 k-points, spin-polarised, light settings): 73 s on 4 vCPUs (Intel Xeon)"}, {"method": "RPBE", "program": "our DFT code", "values": {"formation energy": -0.277}, "volume_above_measured_percent": 2.5, "magnetic_order": "ferromagnetic", "vCPU_hours": 0.54, "longest_run": "Our DFT code, RPBE single point (6 atoms, 441 k-points, spin-polarised, light settings): 2.3 min on 4 vCPUs (Intel Xeon)"}], "GGAs with dispersion forces": [{"method": "BEEF-vdW", "program": "VASP 6.6.1", "values": {"formation energy": -0.296}, "volume_above_measured_percent": 1.9, "magnetic_order": "ferromagnetic"}, {"method": "optB86b-vdW", "program": "VASP 6.6.1", "values": {"formation energy": -0.292}, "volume_above_measured_percent": -3.1, "magnetic_order": "ferromagnetic"}, {"method": "optB88-vdW", "program": "VASP 6.6.1", "values": {"formation energy": -0.32}, "volume_above_measured_percent": -1.1, "magnetic_order": "ferromagnetic"}, {"method": "PBE+D3", "program": "our DFT code", "values": {"formation energy": -0.267}, "volume_above_measured_percent": -4.2, "magnetic_order": "ferromagnetic", "vCPU_hours": 0.46, "longest_run": "Our DFT code, PBE+D3 single point (6 atoms, 441 k-points, spin-polarised, light settings): 49 s on 4 vCPUs (AMD EPYC)"}, {"method": "rev-vdW-DF2", "program": "VASP 6.6.1", "values": {"formation energy": -0.3}, "volume_above_measured_percent": -2.6, "magnetic_order": "ferromagnetic"}, {"method": "revPBE+D3", "program": "our DFT code", "values": {"formation energy": -0.242}, "volume_above_measured_percent": -5.3, "magnetic_order": "ferromagnetic", "vCPU_hours": 0.37, "longest_run": "Our DFT code, revPBE+D3 single point (6 atoms, 441 k-points, spin-polarised, light settings): 65 s on 4 vCPUs (AMD EPYC)"}, {"method": "rVV10", "program": "VASP 6.6.1", "values": {"formation energy": -0.288}, "volume_above_measured_percent": 1.4, "magnetic_order": "ferromagnetic"}, {"method": "vdW-DF-cx", "program": "VASP 6.6.1", "values": {"formation energy": -0.281}, "volume_above_measured_percent": -4.6, "magnetic_order": "ferromagnetic"}, {"method": "vdW-DF2", "program": "VASP 6.6.1", "values": {"formation energy": -0.363}, "volume_above_measured_percent": 8.2, "magnetic_order": "ferromagnetic"}, {"method": "vdW-DF3-opt2", "program": "VASP 6.6.1", "values": {"formation energy": -0.301}, "volume_above_measured_percent": -3.0, "magnetic_order": "ferromagnetic"}], "meta-GGAs": [{"method": "LAK", "program": "VASP 6.6.1", "values": {"formation energy": -0.155}, "volume_above_measured_percent": 3.5, "magnetic_order": "ferromagnetic", "notes_on_the_results": {"notes": ["Its formation energy is from double hcp La (space group P6_3/mmc, antiferromagnetic in LAK, unlike the real metal) and ferromagnetic fcc Ni (space group Fm-3m)."]}}, {"method": "MS2", "program": "VASP 6.6.1", "notes": ["In our tests on magnetic metals, MS2's runs in VASP on one structure settled in states up to 0.17 eV per atom apart."], "values": {"formation energy": -0.207}, "volume_above_measured_percent": -4.8, "magnetic_order": "ferromagnetic"}, {"method": "revTPSS", "program": "VASP 6.6.1", "notes": ["In our tests this functional took one or more elements, which it isn't run on, to energies that seem too low by over 0.1 eV per atom. A compound could do the same."], "values": {"formation energy": -0.219}, "volume_above_measured_percent": -5.4, "magnetic_order": "ferromagnetic"}, {"method": "r²SCAN", "program": "our DFT code", "values": {"formation energy": -0.235, "cohesive energy": 4.77}, "volume_above_measured_percent": -3.3, "magnetic_order": "ferromagnetic", "vCPU_hours": 2.7, "longest_run": "Our DFT code, r²SCAN relaxation (12 atoms, 504 k-points, spin-polarised, 5 steps): 7.2 min on 16 vCPUs (Intel Xeon)"}, {"method": "r²SCAN", "program": "VASP 6.6.1", "values": {"formation energy": -0.235, "cohesive energy": 4.75}, "volume_above_measured_percent": -3.4, "magnetic_order": "ferromagnetic"}, {"method": "r²SCAN+D3", "program": "our DFT code", "values": {"formation energy": -0.23}, "volume_above_measured_percent": -4.9, "magnetic_order": "ferromagnetic", "vCPU_hours": 1.4, "longest_run": "Our DFT code, r²SCAN+D3 relaxation (12 atoms, 504 k-points, spin-polarised, 5 steps): 2.3 min on 16 vCPUs (Intel Xeon)"}, {"method": "r²SCAN+D4", "program": "our DFT code", "values": {"formation energy": -0.224}, "volume_above_measured_percent": -4.2, "magnetic_order": "ferromagnetic", "vCPU_hours": 1.4, "longest_run": "Our DFT code, r²SCAN+D4 relaxation (12 atoms, 504 k-points, spin-polarised, 5 steps): 2.5 min on 16 vCPUs (AMD EPYC)"}, {"method": "r²SCAN+rVV10", "program": "our DFT code", "values": {"formation energy": -0.229, "cohesive energy": 5.03}, "volume_above_measured_percent": -4.5, "magnetic_order": "ferromagnetic", "vCPU_hours": 2.7, "longest_run": "Our DFT code, r²SCAN+rVV10 relaxation (12 atoms, 504 k-points, spin-polarised, 5 steps): 5.0 min on 16 vCPUs (Intel Xeon)"}], "hybrid functionals": [{"method": "B3LYP", "program": "our DFT code", "values": {"formation energy": -0.374}, "volume_above_measured_percent": 3.5, "magnetic_order": "ferromagnetic", "vCPU_hours": 71, "longest_run": "Our DFT code, B3LYP relaxation (12 atoms, 126 k-points, spin-polarised, 10 steps): 61 min on 32 vCPUs (AMD EPYC)"}, {"method": "HSE06", "program": "our DFT code", "values": {"formation energy": -0.282}, "volume_above_measured_percent": 1.7, "magnetic_order": "ferromagnetic", "vCPU_hours": 26, "longest_run": "Our DFT code, HSE06 relaxation (12 atoms, 126 k-points, spin-polarised, 7 steps): 23 min on 32 vCPUs (AMD EPYC)", "notes_on_the_results": {"notes": ["Its formation energy is from double hcp La (space group P6_3/mmc) and fcc Ni (space group Fm-3m, antiferromagnetic in the lowest state that our search found in HSE06, unlike the real metal)."]}}, {"method": "HSE06+D3", "program": "our DFT code", "values": {"formation energy": -0.307}, "volume_above_measured_percent": -5.9, "magnetic_order": "ferromagnetic", "vCPU_hours": 18, "longest_run": "Our DFT code, HSE06+D3 single point (12 atoms, 126 k-points, spin-polarised): 15 min on 32 vCPUs (AMD EPYC)"}, {"method": "HSEsol", "program": "our DFT code", "values": {"formation energy": -0.288}, "volume_above_measured_percent": -4.5, "magnetic_order": "ferromagnetic", "vCPU_hours": 17, "longest_run": "Our DFT code, HSEsol relaxation (6 atoms, 252 k-points, spin-polarised, 6 steps): 20 min on 16 vCPUs (Intel Xeon)"}, {"method": "r²SCAN0", "program": "our DFT code", "values": {"formation energy": -0.232}, "volume_above_measured_percent": 1.9, "magnetic_order": "ferrimagnetic", "vCPU_hours": 70, "longest_run": "Our DFT code, r²SCAN0 relaxation (12 atoms, 126 k-points, spin-polarised, 7 steps): 44 min on 32 vCPUs (AMD EPYC)", "notes_on_the_results": {"notes": ["Its relaxed structure has space group Pmma.", "Its formation energy is from double hcp La (space group P6_3/mmc) and fcc Ni (space group Fm-3m, antiferromagnetic in the lowest state that our search found in r²SCAN0, unlike the real metal)."]}}, {"method": "r²SCANh", "program": "our DFT code", "values": {"formation energy": -0.23}, "volume_above_measured_percent": -3.2, "magnetic_order": "ferromagnetic", "vCPU_hours": 41, "longest_run": "Our DFT code, r²SCANh single point (12 atoms, 126 k-points, spin-polarised): 18 min on 32 vCPUs (AMD EPYC)"}]}, "without_a_value": [{"methods": ["PBE+U in our DFT code"], "why": "Our set-up doesn't run it: PBE+U's Hubbard U and elements' energies were fitted to oxides, and don't hold in an alloy."}, {"methods": ["PBE0 in our DFT code"], "why": "It gave no result. The electrons lost their state as the crystal relaxed in PBE0."}, {"methods": ["SCAN in VASP"], "why": "Our set-up doesn't run it."}, {"methods": ["OFR2 in VASP"], "why": "Our set-up doesn't run it."}]}